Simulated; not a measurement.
{"formula": "Sr5Ti2N6", "space_group": "C2/c", "property": "point defect", "of": {"defect": "N vacancy", "site": ["N", "8f", 0.0555, 0.4847, 0.3761]}, "method": {"name": "HSE06 supercell at one k-point, with the atoms held where r²SCAN left them after a search in PBEsol, and corrected for its size", "program": "VASP 6.6.1, with our DFT code for the band gap and the permittivities, and pydefect 0.10.1 for the correction", "known_error": "Seven anion vacancies' levels were 0.5 eV from measured ones on average."}, "notes": ["The remaining notes are on the crystal's structure and ground state.", "The gap in r²SCAN is typically 20 to 30% too narrow, by our tests."], "caution": "Some of these results are doubtful; see the notes after them.", "structure": {"cell": {"a": 10.581, "b": 6.826, "c": 13.593, "beta": 101.83}, "sites": [["Sr", "4e", 0, 0.1426, 0.25], ["Sr", "8f", 0.0402, 0.2371, 0.0012], ["Sr", "8f", 0.1559, 0.3812, 0.7213], ["Ti", "8f", 0.224, 0.3905, 0.4285], ["N", "8f", 0.0555, 0.4847, 0.3761], ["N", "8f", 0.1479, 0.0261, 0.6444], ["N", "8f", 0.2121, 0.1044, 0.4266]], "relaxed_in": "r²SCAN", "starting_structure": "a calculated one from the Materials Project"}, "values": {"host_band_gap_eV": 2.59, "stable_charges": [2, 1, 0], "transition_levels": [{"charges": "+2/+1", "above_valence_band_eV": 1.11, "below_conduction_band_eV": 1.48}, {"charges": "+1/0", "above_valence_band_eV": 2.47, "below_conduction_band_eV": 0.12}]}, "ground_state": {"method": "r²SCAN", "program": "our DFT code", "energy_above_hull_meV_per_atom": 35, "magnetic_order": "none"}, "notes_on_the_results": {"notes": ["Charges from +3 to −1 were calculated, in a supercell of 78 atoms whose images lie 10.6 Å apart. There, at one mean-value k-point, away from Γ, VASP relaxed ten defect structures with PBEsol, and then, with r²SCAN, the best at each charge that the defect held. A relaxation stops, often at its first step in the second functional, once it is predicted to gain under 4 meV more in the first or 8 meV in the second, and that gain is counted. One that runs out of steps may have up to 50 meV left. The size correction (after Kumagai and Oba) uses a static permittivity of 15.0 to 19.2 by axis. Of three sites it is on the one that is lowest at a charge of +3, by 0.68 and 0.84 eV in PBEsol. Its other charges were started only there, and on another site its levels may differ.", "VASP then ran HSE06 on four of the defect's structures and on the perfect cell, with the atoms held. Those are the states that were stable in r²SCAN or might become so, and the hybrid hasn't tested any other charge. The valence-band top is the perfect cell's highest level, moved by r²SCAN's step from its k-point to the true top, and the gap of 2.6 eV is HSE06's by our DFT code.", "As the Fermi level rises through the gap, the defect's charge goes from +2 to +1, then 0. (+2/+1) lies 1.11 eV above the valence-band top and 1.48 eV below the conduction-band bottom. (+1/0) lies 2.47 eV above the valence-band top and 0.12 eV below the conduction-band bottom. No negative state was found to be stable in the gap.", "Counting from the valence-band top, the study from r²SCAN's energies, in the same gap, has (+2/+1) at 1.18 eV; (+1/0) at 2.41 eV.", "At a charge of +2, with one unpaired electron and 59% of the atoms' spin on one Ti, its nearest Ti (at first 1.89 Å away) moves about 0.05 Å inwards. At a charge of +1, its nearest Ti (at first 1.89 Å away) moves by under 0.05 Å on average. At a charge of 0, with one unpaired electron and 55% of the atoms' spin on one Ti, its nearest Ti (at first 1.89 Å away) moves by under 0.05 Å on average.", "At a charge of +3, HSE06 leaves a force of 0.8 eV/Å, net of any in the perfect cell, on an atom of a localised state that misses being stable by 0.28 eV, so that state might gain up to some tenths of an eV by relaxing.", "HSE06 often makes so wide a gap too narrow, by a few tenths of an eV or, in the widest, by over 2 eV, so levels may lie further from one edge or both than is given, and one just inside the true gap may be missed.", "The remaining notes are on the crystal's structure and ground state.", "The crystal lies 35 meV per atom above another structure of this formula, one built by analogy with a form of Ba₅Ti₂N₆, in space group P-1."]}, "run_times": {"this_property": ["Our DFT code, r²SCAN single point (26 atoms, 24 k-points): 22 s on 4 vCPUs (Intel Xeon).", "Our DFT code, HSE06 single point with band energies (26 atoms, 30 k-points, bands at 1 k-point): 3.3 min on 32 vCPUs (Intel Xeon).", "Our DFT code, r²SCAN single point with band energies (26 atoms, 42 k-points, bands at 4 k-points): 16 s on 16 vCPUs (Intel Xeon).", "Our DFT code, r²SCAN DFPT Γ-point phonons, permittivity and Born charges with their ground state (26 atoms, 32 k-points, further k-points of its own for the field's response): 3.8 min on 16 vCPUs (Intel Xeon).", "pydefect, finite-size charge corrections, 14 runs: 2 to 3 s each on 4 vCPUs, summing to 36 s.", "Its runs, timed or not, include those on the perfect crystal, and the semilocal search for the defect's structures."]}}